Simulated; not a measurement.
{"material": "amorphous HfO₂", "defect": "Cr in place of Hf", "method": "These results are calculated by density functional theory, in the hybrid HSE06 unless a key names another functional. The film is modelled by 6 periodic cells, with no surface, which were chosen from 12 for a low energy and a wide gap. First the learned potential PET-MAD-S 1.6 quenched them from the melt at about 70 K/ps, with springs to keep hot anions from pairing. r²SCAN then aged each by keeping whichever of over 100 local disturbances lowered it, and r²SCAN+rVV10 relaxed it to zero stress. Plain r²SCAN then relaxed its atoms once more. Each site is a random Hf atom of a cell. The film only relaxes about the defect, and isn't melted or annealed with it, so an impurity that was there during growth may be bonded otherwise. Our plane-wave PAW DFT code relaxed each charge at fixed volume and spin, first in r²SCAN (500 eV) from distorted starts and from the neighbouring charges' structures, and then in HSE06 (450 eV) from the best of those, and at some sites also from the bond that two holes make in the cell with nothing added, at Γ. Spin–orbit coupling and zero-point motion are left out. Charged cells have Kumagai and Oba's correction, and vertical levels that of Gake et al., both in our own code, with the film's dielectric constants from perturbation theory in r²SCAN, at Γ in one to three of its cells. A carrier that is trapped away from the defect gets a point charge of its own, even in a neutral cell. Where such a neutral has one pair and no spin, the defect's point charge is shifted by the dipole of the ions' moves. With a distant carrier the correction is rough, and can be off by more than the error stated below.", "known_error": "In our tests, mostly on vacancies, H and main-group guests in oxides and nitrides, a site's thermodynamic level in HSE06 moved by 0.05 eV in VASP at the same structures (root mean square), by 0.2 in a cell four times as large, and by 0.2 with 60% more starts, which moved a mean of six sites by 0.1. Most hardly moved, and a few by 1 eV or more. Those starts moved HSE06's vertical levels by 0.4 eV, and formation energies in both HSE06 and r²SCAN by 0.2, apart from two sites in Si₃N₄. Where we compared them, HSE06's gaps of such cells lay from about 1.5 eV under measured ones (SiO₂ and AlN) to about 1 over (Nb₂O₅), so whether a level near an edge is in a real film's gap isn't settled.", "check_against_measurements": "In HSE06, eleven vertical levels in amorphous oxides were 0.9 eV from measured absorption, photoemission and detrapping energies (root mean square), which misses our bar of 0.6, though an absorption also has the attraction that these leave out. The error in a change was 1.2 eV, against 2.1 for predicting none. HSE06's thermodynamic levels in two silicate glasses failed against redox potentials in melts: under 80% of pairs were in order, and changes were worse than predicting none. A melt compensates each charge and these cells don't, and the errors follow the defect's charge, by about 1 eV for each unit.", "definitions": "A level is the Fermi level at which two relaxed charges are equal in energy, whatever barrier lies between them. A vertical level keeps the atoms of its first charge, and has no attraction between electron and hole. Each method's edges are its own highest filled and lowest empty levels of the same cell with nothing added. They can be tail states, and they and the film's own traps can lie on the miscoordinated atoms that a fast quench leaves. U is the level at which a charge gains an electron less that at which it loses one. It is given only at sites where every carrier is on or beside the defect, and the spin on the Cr changes in both steps with no bond between anions made or broken, so its mean needn't be the difference of the mean levels. A carrier counts as spread if under about half of it lies in a sphere of 15 atoms' volume. So small a cell can't hold a shallow, hydrogen-like state. A state with no unpaired electron is spin-restricted. Some vertical levels' final states were also tried with two unpaired electrons, of parallel or opposed spins, and the lowest that is on or beside the defect counts. Each method has its own state of each charge, which is the lowest that it found before any correction, except that one with a spread carrier has to be 0.7 eV lower to count, and one with a carrier trapped elsewhere 0.5 eV. Charges that weren't tried can be lower, as the film itself can trap further carriers. A bond is any contact within 0.45 Å of the covalent radii's sum that no third atom bridges at over 80°. But two cations, or two anions, that have two N or O neighbours in common count as bonded only if they share a filled orbital near the gap. Formation energies have the Fermi level at the method's own valence edge, and exchange atoms with bcc Cr and hcp Hf. They leave out what the glass itself gained, where undoing the defect shows a gain. If the Cr held all the change, its formal valence would be the charge plus 4. An atom's spin or share is that in its Voronoi cell. Where a state lists contacts between the film's cations, two that have an N or O neighbour in common appear only if they share a filled orbital near the gap. A real bond can be missing from that list.", "charges_tried": ["+2", "+1", "0", "−1", "−2"], "site": "1 of 6", "place_angstrom": [0.51, 0.97, 2.54], "bonds_of_the_Hf_that_was_there_in_r2scan": "O at 2.00, O at 2.03, O at 2.08, O at 2.10, O at 2.11, O at 2.30 Å", "the_host_cells_atoms_by_number_of_bonds_in_r2scan": {"Hf": {"6": 14, "7": 14, "8": 8}, "O": {"2": 1, "3": 41, "4": 29, "5": 1}}, "structure_before_relaxing_made_from_the_r2scan_host": {"lattice_angstrom": [[10.566, 0.143, -0.157], [0.142, 10.863, -0.103], [-0.16, -0.101, 11.085]], "positions_angstrom": {"Hf1": [2.83, 9.88, 4.2], "Hf2": [1.1, 7.46, 5.82], "Hf3": [1.39, 3.92, 6.67], "Hf4": [3.85, 0.9, 6.82], "Hf5": [7.63, 8.93, 0.02], "Hf6": [5.43, 5.91, 0.82], "Hf7": [6.88, 2.79, 9.57], "Hf8": [0.2, 3.37, 9.79], "Hf9": [7.76, 5.95, 9.0], "Hf10": [4.7, 8.28, 9.58], "Hf11": [6.27, 1.46, 5.02], "Hf12": [2.4, 4.17, 1.29], "Hf13": [4.3, 10.54, 1.34], "Hf14": [9.91, 8.02, 3.05], "Hf15": [9.15, 10.54, 5.29], "Hf16": [3.37, 2.3, 9.87], "Hf17": [4.66, 7.24, 6.59], "Hf18": [7.89, 0.35, 2.36], "Hf19": [9.37, 0.56, 10.02], "Hf20": [6.86, 10.21, 8.13], "Hf21": [10.09, 8.23, 8.78], "Hf22": [8.76, 3.55, 6.16], "Hf23": [6.33, 8.5, 3.11], "Hf24": [0.06, 4.59, 3.46], "Hf25": [2.98, 2.38, 4.25], "Hf26": [1.3, 10.69, 7.79], "Hf27": [5.25, 2.62, 1.64], "Hf28": [8.43, 3.65, 1.19], "Hf29": [0.07, 6.25, 0.44], "Hf30": [7.87, 7.48, 5.91], "Hf31": [2.57, 5.91, 9.0], "Hf32": [5.49, 4.24, 6.86], "Hf33": [1.37, 9.25, 11.39], "Hf34": [6.95, 5.21, 3.91], "Hf35": [3.57, 5.76, 3.68], "O36": [3.37, 9.23, 10.92], "O37": [9.57, 8.49, 5.09], "O38": [4.22, 0.54, 4.81], "O39": [8.63, 4.25, 3.15], "O40": [2.27, 2.12, 6.36], "O41": [9.65, 5.28, 9.69], "O42": [1.65, 5.54, 2.61], "O43": [7.63, 1.1, 8.89], "O44": [7.4, 4.0, 7.93], "O45": [3.64, 5.94, 1.58], "O46": [0.39, 12.24, 8.94], "O47": [6.81, 3.52, 5.24], "O48": [5.11, 5.43, 5.17], "O49": [10.19, 3.73, 7.6], "O50": [8.99, 2.66, 10.37], "O51": [10.46, 3.65, 5.08], "O52": [4.62, 2.68, 5.79], "O53": [3.1, 7.26, 5.18], "O54": [4.35, 1.15, 11.2], "O55": [5.33, 8.9, 7.7], "O56": [0.48, 11.11, 0.58], "O57": [2.15, -0.59, 2.12], "O58": [1.9, 2.61, -0.04], "O59": [2.14, 3.74, 8.69], "O60": [1.23, 8.68, 4.12], "O61": [7.28, 10.46, 4.15], "O62": [7.04, 4.73, 10.56], "O63": [3.84, 1.41, 2.5], "O64": [6.16, 7.8, 1.01], "O65": [2.97, 0.69, 8.67], "O66": [1.38, 2.88, 2.81], "O67": [6.01, 9.84, 10.01], "O68": [10.43, 4.32, 0.96], "O69": [8.49, 10.78, 0.35], "O70": [8.93, 7.05, 7.67], "O71": [0.64, 8.7, 7.35], "O72": [0.51, 8.13, 1.46], "O73": [8.61, 9.6, 9.19], "O74": [5.5, 6.5, 3.01], "O75": [8.98, 7.48, 10.52], "O76": [10.68, 6.4, 4.44], "O77": [6.57, 1.85, 3.04], "O78": [4.28, 3.85, 0.23], "O79": [2.4, 4.37, 4.91], "O80": [1.57, 5.08, 10.73], "O81": [3.95, 5.31, 7.51], "O82": [3.97, 3.81, 2.96], "O83": [7.83, 7.12, 3.82], "O84": [8.25, 5.44, 5.61], "O85": [5.99, 8.08, 5.23], "O86": [9.84, 10.76, 3.3], "O87": [0.06, 11.17, 6.43], "O88": [6.11, -0.6, 1.78], "O89": [9.62, 6.34, 2.04], "O90": [6.39, 6.3, 7.3], "O91": [4.21, 6.37, 10.19], "O92": [3.28, 7.69, 8.19], "O93": [6.61, 7.43, 9.67], "O94": [6.91, 2.36, 0.45], "O95": [5.85, 0.65, 6.95], "O96": [9.22, 1.97, 2.02], "O97": [1.09, 7.4, 10.07], "O98": [8.2, 1.56, 5.74], "O99": [6.47, 4.42, 1.95], "O100": [8.0, 9.49, 6.66], "O101": [0.52, 9.84, 9.56], "O102": [8.29, 8.94, 2.13], "O103": [1.32, 5.94, 7.26], "O104": [1.69, 0.76, 4.18], "O105": [2.78, 10.13, 6.31], "O106": [4.37, 9.18, 3.05], "O107": [5.03, 2.86, 8.65], "Cr108": [0.51, 0.97, 2.54]}}, "gap_in_hse06_ev": 5.63, "gap_in_r2scan_ev": 4.49, "levels": [{"charges": "+2/+1", "above_valence_edge_in_hse06_ev": null, "below_conduction_edge_in_hse06_ev": null, "notes_on_hse06": ["Here there is no value, as at charge +1 two holes may do better in the bond that they make in the cell with nothing added, which the search didn't settle."]}, {"charges": "+1/0", "above_valence_edge_in_hse06_ev": null, "below_conduction_edge_in_hse06_ev": null, "notes_on_hse06": ["Here there is no value, as at charge +1 two holes may do better in the bond that they make in the cell with nothing added, which the search didn't settle."]}, {"charges": "0/−1", "above_valence_edge_in_hse06_ev": 1.81, "below_conduction_edge_in_hse06_ev": 3.82, "above_valence_edge_in_r2scan_ev": 1.44}, {"charges": "−1/−2", "above_valence_edge_in_hse06_ev": 3.82, "below_conduction_edge_in_hse06_ev": 1.82, "above_valence_edge_in_r2scan_ev": 3.29}, {"charges": "+2/0", "above_valence_edge_in_hse06_ev": 1.77, "below_conduction_edge_in_hse06_ev": 3.87, "above_valence_edge_in_r2scan_ev": 0.92, "notes_on_hse06": ["Here a carrier lies mainly on the film's atoms beyond the defect's first neighbours at charge +2, in a trap that the film has anyway or that the defect made."]}], "vertical_levels": [{"from_charge": "0", "to_charge": "+1", "above_valence_edge_in_hse06_ev": 0.14, "below_conduction_edge_in_hse06_ev": 5.49}, {"from_charge": "0", "to_charge": "−1", "above_valence_edge_in_hse06_ev": 3.33, "below_conduction_edge_in_hse06_ev": 2.31}, {"from_charge": "−1", "to_charge": "0", "above_valence_edge_in_hse06_ev": 0.57, "below_conduction_edge_in_hse06_ev": 5.07}, {"from_charge": "−1", "to_charge": "−2", "above_valence_edge_in_hse06_ev": 5.08, "below_conduction_edge_in_hse06_ev": 0.55}, {"from_charge": "−2", "to_charge": "−1", "above_valence_edge_in_hse06_ev": 2.46, "below_conduction_edge_in_hse06_ev": 3.17}], "u_by_charge_in_hse06_ev": {"−1": 2.01}, "states_in_hse06": [{"charge": "+2", "unpaired_electrons": 2, "carriers": "some trapped elsewhere in the film", "lowest_of_the_charges_tried_at_fermi_levels": "unknown, as one charge has no reliable energy", "formation_energy_in_r2scan_ev": 3.91, "correction_included_in_hse06_ev": -0.11, "bonds_of_the_added_Cr": "O at 1.75, O at 1.84, O at 1.89, O at 1.93, O at 1.95 Å", "new_bonds_between_anions": ["O45–O74 at 1.44 Å"], "atoms_with_most_spin": [{"atom": "Cr108", "spin": 1.99}], "trapped_pairs": [{"what": "two holes, in a new bond", "mainly_on": [{"atom": "O45", "from_the_added_atom_angstrom": 6.7, "bonds": "O at 1.44, Hf at 2.14, Hf at 2.16 Å"}, {"atom": "O74", "from_the_added_atom_angstrom": 7.2, "bonds": "O at 1.44, Hf at 2.11, Hf at 2.31, Hf at 2.40 Å"}]}], "other_minima": [{"uncorrected_energy_over_this_in_hse06_ev": 1.04, "unpaired_electrons": 2}, {"uncorrected_energy_over_this_in_hse06_ev": 1.55, "unpaired_electrons": 2, "carriers": "on or beside the defect"}, {"uncorrected_energy_over_this_in_hse06_ev": 1.81, "unpaired_electrons": 0, "carriers": "on or beside the defect"}], "unpaired_electrons_tried_in_either_method": [0, 2], "starts": {"HSE06": 4, "r²SCAN": 15}, "largest_force_ev_per_angstrom": 0.042, "relaxed_positions_of_atoms_that_moved_over_0.15_angstrom": {"Hf6": [5.71, 5.96, 0.42], "Hf12": [2.28, 3.93, 1.26], "Hf23": [6.43, 8.61, 3.19], "Hf35": [3.45, 5.7, 3.83], "O36": [3.39, 9.35, 10.82], "O42": [1.8, 5.52, 2.46], "O45": [4.35, 6.44, 2.03], "O56": [0.54, 11.23, 0.95], "O57": [2.4, -0.88, 2.1], "O64": [6.49, 7.62, 1.26], "O66": [1.24, 2.79, 2.81], "O74": [5.22, 6.64, 3.16], "O86": [9.85, 11.05, 3.36], "O91": [3.99, 6.46, 10.36], "O93": [6.4, 7.14, 9.91], "O101": [0.5, 9.9, 9.74], "O102": [8.42, 9.04, 2.26], "O104": [1.63, 0.71, 3.93], "O106": [4.55, 9.33, 3.13], "Cr108": [0.3, 1.09, 2.65]}}, {"charge": "+1", "unpaired_electrons": 1, "carriers": "on or beside the defect", "lowest_of_the_charges_tried_at_fermi_levels": "unknown, as one charge has no reliable energy", "bonds_of_the_added_Cr": "O at 1.56, O at 1.82, O at 1.84, O at 1.87, O at 1.90 Å", "atoms_with_most_spin": [{"atom": "Cr108", "spin": 1.12}, {"atom": "O56", "spin": -0.16, "from_the_added_atom_angstrom": 1.6, "bonds": "Cr at 1.56, Hf at 2.54 Å"}], "other_minima": [{"uncorrected_energy_over_this_in_hse06_ev": 0.41, "unpaired_electrons": 1, "carriers": "some trapped elsewhere in the film"}, {"uncorrected_energy_over_this_in_hse06_ev": 0.57, "unpaired_electrons": 1, "carriers": "some trapped elsewhere in the film"}], "unpaired_electrons_tried_in_either_method": [1], "starts": {"HSE06": 3, "r²SCAN": 8}, "largest_force_ev_per_angstrom": 0.024, "relaxed_positions_of_atoms_that_moved_over_0.15_angstrom": {"Hf1": [2.85, 9.86, 4.04], "Hf13": [4.42, 10.49, 1.26], "Hf19": [9.25, 0.64, 9.93], "Hf33": [1.52, 9.07, 11.41], "O36": [3.47, 9.2, 10.8], "O38": [4.08, 0.57, 4.75], "O56": [0.77, 11.37, 1.22], "O57": [2.44, -0.98, 2.05], "O66": [1.22, 2.83, 2.84], "O69": [8.78, 10.78, 0.4], "O71": [0.67, 8.72, 7.5], "O75": [9.09, 7.61, 10.63], "O86": [9.87, 11.02, 3.36], "O88": [6.26, -0.62, 1.66], "O101": [0.49, 9.91, 9.84], "O104": [1.59, 0.72, 3.89], "O106": [4.59, 9.27, 3.12], "Cr108": [0.3, 1.18, 2.7]}}, {"charge": "0", "unpaired_electrons": 2, "carriers": "on or beside the defect", "lowest_of_the_charges_tried_at_fermi_levels": "unknown, as one charge has no reliable energy", "formation_energy_in_r2scan_ev": 5.75, "bonds_of_the_added_Cr": "O at 1.74, O at 1.87, O at 1.89, O at 1.93, O at 1.94 Å", "atoms_with_most_spin": [{"atom": "Cr108", "spin": 1.99}], "unpaired_electrons_tried_in_either_method": [0, 2], "starts": {"HSE06": 1, "r²SCAN": 11}, "largest_force_ev_per_angstrom": 0.03, "relaxed_positions_of_atoms_that_moved_over_0.15_angstrom": {"O56": [0.57, 11.24, 0.94], "O57": [2.4, -0.93, 2.09], "O66": [1.23, 2.8, 2.81], "O86": [9.86, 11.03, 3.35], "O101": [0.48, 9.91, 9.73], "O104": [1.64, 0.69, 3.91], "O106": [4.54, 9.23, 3.13], "Cr108": [0.32, 1.1, 2.62]}}, {"charge": "−1", "unpaired_electrons": 3, "carriers": "on or beside the defect", "lowest_of_the_charges_tried_at_fermi_levels": "unknown, as one charge has no reliable energy", "formation_energy_in_r2scan_ev": 7.19, "correction_included_in_hse06_ev": 0.28, "bonds_of_the_added_Cr": "O at 1.90, O at 1.94, O at 1.95, O at 2.01, O at 2.09 Å", "atoms_with_most_spin": [{"atom": "Cr108", "spin": 2.83}], "unpaired_electrons_tried_in_either_method": [1, 3], "starts": {"HSE06": 1, "r²SCAN": 13}, "largest_force_ev_per_angstrom": 0.031, "relaxed_positions_of_atoms_that_moved_over_0.15_angstrom": {"O56": [0.48, 11.15, 0.78], "O57": [2.34, -0.83, 2.11], "O104": [1.62, 0.75, 4.0], "Cr108": [0.31, 1.09, 2.66]}}, {"charge": "−2", "unpaired_electrons": 4, "carriers": "on or beside the defect", "lowest_of_the_charges_tried_at_fermi_levels": "unknown, as one charge has no reliable energy", "formation_energy_in_r2scan_ev": 10.48, "correction_included_in_hse06_ev": 0.77, "bonds_of_the_added_Cr": "O at 1.94, O at 2.01, O at 2.08, O at 2.10, O at 2.34 Å", "atoms_with_most_spin": [{"atom": "Cr108", "spin": 3.69}], "other_minima": [{"uncorrected_energy_over_this_in_hse06_ev": 0.16, "unpaired_electrons": 4}], "unpaired_electrons_tried_in_either_method": [0, 2, 4], "starts": {"HSE06": 2, "r²SCAN": 12}, "largest_force_ev_per_angstrom": 0.032, "relaxed_positions_of_atoms_that_moved_over_0.15_angstrom": {"O57": [2.33, -0.82, 2.1], "O96": [9.06, 1.97, 1.98], "Cr108": [0.26, 1.21, 2.86]}}]}